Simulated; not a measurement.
{"formula": "CsIn2NpBr6", "space_group": "R3", "property": "relaxed structure and formation energy", "method": {"name": "r²SCAN+U (U = 1 eV on Np)", "program": "dft", "known_error": "On 18 oxides and halides of Np and Pu in our tests, each left out of the fit of its elements' energies, it missed measured formation enthalpies by 0.04 eV per atom on average, but, partly against estimated enthalpies, it put some halides 0.05 to 0.27 too low."}, "notes": ["A learned potential took the relaxation's first steps, and DFT finished it. No distortion of lower symmetry was looked for, except any that an order of spins or orbitals brings, so the crystal may be unstable against one.", "The values with spin–orbit coupling rest on a further run, with no atom moved and the spins started along c. All the others leave it out.", "The hull is built from a list of measured and predicted phases of these elements, in the same method. Most of those were relaxed by a learned potential and then loosely by DFT, which in a few left the potential's cell as it was.", "The energies of the metals with a U, and of O₂, F₂ and Cl₂, each have a shift that is fitted to measured formation enthalpies.", "In our tests on halides, partly against estimated enthalpies, the method favoured trivalent Np too much, by up to 0.25 eV per atom, which bears on the energy above the hull.", "A label such as In1 counts that element's sites, in the structure's order.", "The formation energy is relative to bcc Cs, tetragonal In, Np's fitted energy and solid Br₂.", "Our list of phases has no other structure of this formula, so none was compared.", "The moments on neptunium are the spins alone, without the orbital moment, which opposes the spin and is usually as large or larger. The real moments on neptunium, and their order, may be quite different, or they may vanish.", "Neptunium has no stable isotope, so this crystal is radioactive.", "The formation energy isn't corrected for spin–orbit coupling.", "In our tests on NpO₂ and PuO₂, the gap in r²SCAN+U was 0.9 to 1.4 eV too narrow (against the measured gaps in McCleskey et al., J. Appl. Phys. 113, 013515, 2013).", "r²SCAN+U can choose the wrong magnetic order, or give one to a crystal that really has none."], "caution": "Some of these results are doubtful; see the notes after them.", "values": {"formation_energy_eV_per_atom": -1.48, "energy_above_hull_meV_per_atom": 50, "band_gap_eV": 2.67, "gap_is_direct": false, "least_direct_gap_eV": 2.7, "density_g_per_cm3": 4.21, "volume_Å3_per_atom": 42.53, "magnetic_order": "ferromagnetic", "kind_of_order_is_decided_in_this_method": false, "net_moment_μB_per_formula_unit": 4.0, "band_gap_with_spin_orbit_eV": 2.73, "dimensions_of_bonding": 3, "is_polar": true, "nearest_neighbours_Å": {"Np–Br": 2.89, "In–Br": 3.21, "Cs–Br": 3.57}, "neighbours": {"Cs": "6 Br (3 at 3.57 and 3 at 3.70 Å) [CsBr₆ octahedron, angles 80 to 110°]", "In1": "6 Br (3 at 3.24 and 3 at 3.37 Å)", "In2": "6 Br (3 at 3.21 and 3 at 3.42 Å)", "Np": "6 Br (3 at 2.89 and 3 at 2.96 Å) [NpBr₆ octahedron, angles 81 to 101°]", "Br1": "1 Np at 2.89 Å, 2 In at 3.37 and 3.42 Å and 1 Cs at 3.70 Å", "Br2": "1 Np at 2.96 Å, 2 In at 3.21 and 3.24 Å and 1 Cs at 3.57 Å"}, "lowest_mixture_of_other_formulas": [{"formula": "Cs2NpBr5", "space_group": "Pnma", "share_of_atoms": 0.4, "formation_energy_eV_per_atom": -2.06, "structure_is_by_analogy": true}, {"formula": "In2NpBr5", "space_group": "Pnma", "share_of_atoms": 0.4, "formation_energy_eV_per_atom": -1.382, "structure_is_from": "Alexandria"}, {"formula": "InBr", "space_group": "Cmcm", "share_of_atoms": 0.2, "formation_energy_eV_per_atom": -0.765, "structure_is_from": "the Materials Project"}], "energy_above_that_mixture_meV_per_atom": 50}, "structure": {"cell": {"a": 8.317, "c": 21.296}, "sites": [["Cs", "3a", 0, 0, 0], ["In", "3a", 0, 0, 0.207], ["In", "3a", 0, 0, 0.7219], ["Np", "3a", 0, 0, 0.5216], ["Br", "9b", 0.0585, 0.357, 0.1159], ["Br", "9b", 0.0939, 0.7153, 0.2797]], "relaxed_in": "r²SCAN+U (U = 1 eV on Np)", "before_relaxation": {"source": "a calculated one from the Alexandria database", "space_group": "R3", "cell": {"a": 8.284, "c": 22.007}, "sites": [["Cs", "3a", 0, 0, 0], ["In", "3a", 0, 0, 0.2002], ["In", "3a", 0, 0, 0.7127], ["Np", "3a", 0, 0, 0.5166], ["Br", "9b", 0.0503, 0.3624, 0.113], ["Br", "9b", 0.0862, 0.7066, 0.2699]]}}, "notes_on_the_results": {"notes": ["Through its 6 Br, In1 shares edges with 3 Np, and corners with 6 In (In–Br–In 117 to 146°). Through its 6 Br, In2 shares a face with 1 Np, and corners with 6 In (In–Br–In 117 to 146°) and 3 Np. Through its 6 Br, Np shares a face with 1 In, edges with 3 In, and corners with 3 In. That count leaves out Cs.", "The magnetic order is undecided, since the lowest states are too close to rank with confidence. The spins lie 8.3 Å or more apart and hardly couple, so they would be paramagnetic at all but the lowest temperatures.", "The gap depends on the order: in r²SCAN+U and on the same k-points, another state, with opposed spins and no net moment, has a gap that is 0.08 eV wider.", "Occupations of the f shells' natural orbitals, out of 1 for each spin, with U = 1 eV on Np: Np, majority 1.00 × 4, 0.04 × 2, 0.01 and minority 0.03 × 3, 0.01 × 3, 0.00. These 5f orbitals are found without spin–orbit coupling, which would mix them, so the real states are combinations of them.", "The electrons with a U may settle in several states, and this is the lowest that a search found in this cell.", "The band gap is indirect, from Γ to a point near k = (0, 0.33, 1.47). Both edges of the gap belong to the majority spin. The least direct gap within one spin lies at Γ. Here k is in the reciprocal axes of the conventional cell."]}, "run_times": {"relaxation_and_ground_state": ["The learned potential PET-OMat, first guess at the structure, which DFT may not use (10 atoms): 12 s on 4 vCPUs (Intel Xeon).", "r²SCAN+U single point, 7 runs (spin-polarised): from 27 s (10 atoms, 16 k-points, light settings) to 97 s (10 atoms, 3×3×3 k-mesh) on 4 vCPUs (Intel Xeon), summing to 6.8 min.", "r²SCAN+U single point, 2 runs (20 atoms, spin-polarised, light settings): 16 s (8 k-points) and 30 s (16 k-points) on 16 vCPUs (Intel Xeon).", "r²SCAN+U search for the lowest filling of the orbitals, 2 runs (10 atoms, 9 k-points, spin-polarised, light settings): 33 to 58 s each on 4 vCPUs (Intel Xeon).", "r²SCAN+U relaxation, 4 runs (spin-polarised): from 62 s (10 atoms, 98 k-points, 2 steps) to 7.2 min (20 atoms, 64 k-points, 2 steps) on 16 vCPUs (Intel Xeon), summing to 13 min.", "r²SCAN+U single point with band energies, 2 runs (10 atoms, 128 k-points, spin-polarised): 47 s (bands at 44 k-points) and 54 s (bands at 18 k-points) on 16 vCPUs (Intel Xeon).", "r²SCAN+U single point with band energies (10 atoms, 16 k-points, bands at 13 k-points, spin-polarised): 1.8 min on 4 vCPUs (Intel Xeon).", "r²SCAN+U+SOC single point with band energies (10 atoms, 16 k-points, bands at 13 k-points): 84 s on 16 vCPUs (Intel Xeon).", "Together these used 5.3 vCPU-hours."]}}